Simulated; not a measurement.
{"formula": "K2GeSe3", "space_group": "P-1", "property": "point defect", "of": {"defect": "interstitial H"}, "method": {"name": "HSE06 supercell at one k-point, with the atoms held where r²SCAN+rVV10 left them after a search in PBEsol, and corrected for its size", "program": "VASP 6.6.1, with our DFT code for the band gap and the permittivities, and pydefect 0.10.1 for the correction", "known_error": "Hydrogen's levels were 0.09 eV from measured ones on average in eight semiconductors."}, "notes": ["Charges from +1 to −1 were calculated, in a supercell of 48 atoms whose images lie 11.6 Å apart. There, at one mean-value k-point, away from Γ, VASP relaxed eleven defect structures with PBEsol, and then, with r²SCAN+rVV10, the best at each charge that the defect held. A relaxation stops, often at its first step in the second functional, once it is predicted to gain under 4 meV more in the first or 8 meV in the second, and that gain is counted. One that runs out of steps may have up to 50 meV left. The size correction (after Kumagai and Oba) uses a static permittivity of 6.7 to 8.1 by axis.", "Only its likeliest places were calculated, so a lower one may have been missed. Only the nearest neighbours are listed, so longer bonds may be left out.", "The remaining notes are on the crystal's structure and ground state.", "The gap in r²SCAN+rVV10 is typically 20 to 30% too narrow, by our tests."], "caution": "Some of these results are doubtful; see the notes after them.", "structure": {"cell": {"a": 6.811, "b": 7.371, "c": 8.497, "alpha": 74.47, "beta": 72.64, "gamma": 66.77}, "sites": [["K", "2i", 0.1004, 0.2023, 0.1176], ["K", "2i", 0.3563, 0.5368, 0.3146], ["Ge", "2i", 0.3594, 0.0596, 0.6872], ["Se", "2i", 0.1564, 0.3874, 0.716], ["Se", "2i", 0.2761, 0.9552, 0.4705], ["Se", "2i", 0.3708, 0.8132, 0.921]], "relaxed_in": "r²SCAN+rVV10", "starting_structure": "a calculated one from the Materials Project"}, "values": {"host_band_gap_eV": 2.67, "stable_charges": [1, -1], "transition_levels": [{"charges": "+1/-1", "above_valence_band_eV": 1.61, "below_conduction_band_eV": 1.06}]}, "ground_state": {"method": "r²SCAN+rVV10", "program": "our DFT code", "energy_above_hull_meV_per_atom": 0, "magnetic_order": "none"}, "notes_on_the_results": {"notes": ["VASP then ran HSE06 on three of the defect's structures and on the perfect cell, with the atoms held. Those are the states that were stable in r²SCAN or might become so, and the hybrid hasn't tested any other charge. The valence-band top is the perfect cell's highest level, moved by r²SCAN's step from its k-point to the true top, and the gap of 2.7 eV is HSE06's by our DFT code.", "As the Fermi level rises through the gap, the defect's charge goes from +1 to −1. (+1/−1) lies 1.61 eV above the valence-band top and 1.06 eV below the conduction-band bottom. It takes more than one electron at once (negative U), and there the charge 0 lies 0.36 eV higher.", "Counting from the valence-band top, the study from r²SCAN+rVV10's energies, in the same gap, has (+1/−1) at 1.48 eV.", "At a charge of +1, it has 1 Se at 1.52 Å. At a charge of −1, it has 1 Ge at 1.53 Å, and one Ge atom has moved 1.0 Å towards it.", "HSE06 often makes so wide a gap too narrow, by a few tenths of an eV or, in the widest, by over 2 eV, so levels may lie further from one edge or both than is given, and one just inside the true gap may be missed."]}, "run_times": {"this_property": ["Our DFT code, r²SCAN single point, 2 runs (12 atoms): 11 s (36 k-points) and 33 s (120 k-points) on 4 vCPUs (Intel Xeon 6975P-C).", "Our DFT code, r²SCAN single point with band energies, 2 runs (12 atoms): 13 s (60 k-points, bands at 4 k-points) and 25 s (36 k-points, bands at 106 k-points) on 4 vCPUs.", "Our DFT code, r²SCAN single point with band energies, 2 runs (12 atoms, 36 k-points): 9 s (bands at 45 k-points) and 24 s (bands at 53 k-points) on 16 vCPUs (AMD EPYC).", "Our DFT code, HSE06 single point with band energies (12 atoms, 36 k-points, bands at 3 k-points): 1.9 min on 32 vCPUs (AMD EPYC).", "Our DFT code, r²SCAN DFPT Γ-point phonons, permittivity and Born charges with their ground state (12 atoms, 48 k-points, further k-points of its own for the field's response): 46 s on 16 vCPUs (AMD EPYC).", "pydefect, finite-size charge corrections, 13 runs: 2 to 3 s each on 4 vCPUs (AMD EPYC), summing to 33 s.", "Its runs, timed or not, include those on the perfect crystal, and the semilocal search for the defect's structures."]}}